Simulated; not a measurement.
{"material": "amorphous SiO₂/largely crystalline HfO₂ with an oxide layer of 50% Sm and 50% Ti", "family": "dipole layers between amorphous silica and largely crystalline hafnia", "design": {"dopant": "Ti", "codopant": "Sm", "share": 50}, "added_cations_1e14_per_cm2": {"Sm": 3.63, "Ti": 3.63}, "method": "Learned potentials made this structure. NEP89 quenched the two films, and PET-MAD relaxed them, and then, with every mass set to 25 u, melted the middle of the stack at 5000 K, held it at 3200 K for 4.5 ps, cooled it to 1400 K in 9 ps and then to 100 K, and relaxed it. r²SCAN in our DFT code at 500 eV (PAW, Γ point, dipole correction) then relaxed it for up to 12 steps, towards 0.12 eV/Å. Atoms tagged 0 stayed where the potentials put them, and those tagged 2 moved as one body. The undoped stacks' and crystalline oxides' values were calculated beforehand in our DFT code, with the same PAW files. A threshold shift is the vacuum step of a blank, which is the same stack with a layer of HfO₂, less this stack's. The learned potential is poor for open 4f shells, so it melted Y in place of Sm, and only the DFT relaxation tells the two apart. There Sm is trivalent, with its 4f electrons held in the core, so their levels are left out of the gap.", "check_against_measurements": "This method missed its check: for six elements, differences between mean shifts were 0.32 V off, where 0.25 was allowed and predicting no change gives 0.44. That supports a large change's direction, and not its size. The other quantities are unchecked. No measured shift was compared for Sm. Measured with Ti alone, in other stacks: about +0.25 V for 1 nm of its oxide (Maeng et al., Applied Physics Letters 96, 082905, 2010).", "limits": "There is no silicon channel, gate metal or fixed charge, and the layer was put at the interface by hand. The potentials have no explicit long-range electrostatics. PET-MAD's energies favour large dipoles more than r²SCAN's do, so it probably exaggerates differences between layers. The slab's free faces can set its gap. The melt's height is fixed by an assumed volume for each oxide, which the added thickness mostly repeats.", "note": "This is one small glass. Its step scatters from glass to glass by 0.6 to 1.2 V, depending on the layer, so only the mean of many is a prediction. A state's shares are as our DFT code divides it among the atoms, and another division would give other shares.", "caution": "Some of these results are doubtful; see the notes after them.", "zero_of_the_shifts": "The blank only adds HfO₂ to HfO₂, which should shift nothing, yet its vacuum step lies 0.26 ± 0.05 V from that of the stack with no layer, for an unknown cause. So the zero of these shifts is unsure by about that much, and those from the blank were mostly more negative than the measured ones. This layer's mean shift is negative from the blank and positive from the stack with no layer, so the calculation doesn't show which way it moves a threshold.", "threshold_shift_of_all_cells_V": {"mean": -0.202, "standard_error": 0.065, "cells": 126, "mean_from_the_stack_with_no_layer": 0.062}, "r2SCAN": {"vacuum_step_hafnia_less_silica_eV": -1.587, "slab_gap_eV": 3.151, "highest_filled_state_shares": {"Si": 0.04, "O": 0.94, "Hf": 0.0, "Sm": 0.02, "Ti": 0.0}, "lowest_empty_state_shares": {"Si": 0.0, "O": 0.22, "Hf": 0.04, "Sm": 0.01, "Ti": 0.73}, "threshold_shift_V": 0.107, "largest_force_left_eV_per_angstrom": 0.107, "dopants": {"Sm": {"effective_coordination_number": 5.78, "oxygen_bond_angstrom": 2.355, "share_of_its_oxygens_on_Si": 0.41, "share_of_its_oxygens_on_Hf": 0.41}, "Ti": {"effective_coordination_number": 4.51, "oxygen_bond_angstrom": 1.89, "share_of_its_oxygens_on_Si": 0.16, "share_of_its_oxygens_on_Hf": 0.74}}, "Si_O_Si_bridges": 43, "oxygens_on_one_Si": 10, "O_O_bonds": 0}, "structure_from_the_learned_potentials": {"cell_angstrom": [10.5, 10.5, 29.0], "elements": "Si O Si O O O O O O Si O O Si O O O Si O O O Si O O O Si O O O O O Si O Si Si Si Si Si Si O O O O O Si Si O O O Si O O Si O Si Si O O Si O Si O O O O Si O O O O O Si O O Hf O O O O O O O O Hf Hf O Hf O O Hf O O O O O O O O O Hf Hf Hf Hf Hf Hf Hf O Hf O O O O O Hf Hf Hf Hf O O O Hf O O O Hf O O O Hf O O O O O Hf Hf O O O O Hf O Hf O O O Sm Ti Sm O O O O O Ti O O O O O O Sm Sm Ti Ti O O", "tags": "0010100110000100011111110000010100001110001101101101011001100100011011102112212211121121212121122212121112211112112122112222112222121221121212211111111111111111111111", "positions_angstrom": [[4.132, 8.754, 5.842], [2.688, 8.373, 5.14], [3.229, 1.699, 9.818], [7.721, 10.191, 6.203], [6.636, 10.306, 11.338], [3.812, 10.216, 6.45], [1.936, 1.716, 5.96], [3.883, 3.192, 9.97], [4.377, 8.805, 12.239], [5.612, 3.394, 6.554], [0.353, 2.418, 8.05], [10.269, 0.332, 6.556], [8.254, 7.881, 8.377], [9.234, 2.954, 10.235], [8.756, 3.938, 7.812], [3.432, 5.638, 8.26], [9.342, 2.672, 8.644], [4.278, 0.686, 10.552], [1.284, 5.348, 12.65], [6.307, 2.298, 10.48], [3.522, 7.773, 11.381], [5.971, 4.892, 10.3], [8.383, 3.322, 12.951], [1.441, 6.203, 9.917], [0.407, 1.832, 6.512], [3.043, 1.366, 8.23], [9.001, 9.326, 8.36], [4.945, 4.82, 6.13], [0.233, 7.231, 5.462], [1.974, 7.691, 11.893], [9.237, 6.753, 5.9], [3.472, 7.883, 9.761], [8.638, 3.799, 6.186], [2.546, 6.866, 8.885], [3.883, 5.871, 6.705], [1.753, 7.31, 5.987], [0.988, 6.433, 11.496], [9.204, 2.491, 11.808], [5.544, 1.608, 12.887], [9.83, 2.774, 5.685], [2.514, 5.866, 5.81], [5.71, 3.415, 8.158], [2.767, 2.947, 12.9], [1.325, 0.355, 14.784], [7.04, 8.724, 5.984], [5.617, 4.615, 12.99], [1.435, 0.644, 13.194], [8.46, 1.379, 8.166], [5.471, 3.465, 9.73], [1.867, 1.62, 10.698], [4.424, 7.41, 6.73], [8.417, 7.292, 11.373], [5.634, 8.903, 5.18], [5.843, 5.589, 11.744], [1.683, 1.983, 12.286], [9.16, 6.843, 7.523], [8.917, 5.226, 5.472], [5.63, 1.085, 11.377], [7.983, 7.336, 9.828], [3.354, 1.25, 6.661], [6.888, 8.104, 7.506], [9.859, 6.578, 11.537], [7.098, 3.296, 5.889], [4.581, 2.198, 6.15], [8.854, 0.055, 7.316], [2.334, 1.458, 15.594], [0.22, 2.763, 12.388], [1.863, 7.658, 7.607], [7.142, 6.526, 12.045], [4.342, 6.342, 11.753], [7.962, 10.193, 12.254], [8.114, 7.74, 5.237], [9.136, 1.522, 23.806], [3.671, 10.409, 16.304], [7.863, 4.986, 20.11], [6.327, 1.52, 23.856], [9.137, 5.025, 23.803], [7.597, 6.787, 18.19], [1.397, 3.271, 22.044], [3.892, 8.521, 23.807], [4.919, 5.403, 18.969], [7.835, 8.715, 16.544], [3.906, 10.162, 19.733], [10.431, 10.269, 23.432], [3.817, 6.962, 14.518], [3.714, 3.399, 19.607], [3.887, 1.527, 23.802], [9.413, 6.031, 15.154], [7.765, 1.522, 22.333], [1.891, 4.406, 15.419], [3.928, 6.77, 21.847], [10.264, 4.92, 19.226], [9.143, 8.523, 23.806], [5.7, 9.962, 17.036], [2.68, 3.701, 17.88], [3.884, 5.025, 23.807], [6.326, 5.02, 23.857], [3.922, 3.278, 21.847], [6.684, 4.787, 18.358], [5.181, 6.772, 23.432], [6.806, 8.883, 18.455], [2.516, 5.023, 22.331], [9.155, 3.215, 19.708], [9.265, 6.753, 19.58], [3.676, 6.787, 19.655], [6.647, 3.272, 22.043], [10.434, 6.772, 23.428], [8.069, 0.132, 18.192], [8.211, 1.499, 20.34], [7.338, 1.325, 15.981], [2.621, 8.564, 20.232], [9.173, 3.27, 21.849], [7.798, 6.725, 15.919], [9.384, 1.566, 16.788], [7.764, 5.022, 22.332], [6.324, 1.459, 17.904], [9.176, 10.27, 21.848], [1.078, 5.022, 23.854], [7.654, 10.269, 13.84], [9.423, 10.37, 19.675], [1.077, 1.521, 23.86], [6.334, 8.523, 23.858], [6.651, 10.271, 22.04], [5.177, 3.272, 23.43], [5.775, 0.22, 19.402], [6.593, 7.793, 14.604], [6.652, 6.773, 22.046], [5.184, 10.27, 23.431], [1.4, 10.272, 22.044], [3.927, 10.268, 21.85], [0.217, 9.95, 18.13], [9.177, 6.773, 21.846], [10.196, 1.822, 18.73], [2.52, 8.523, 22.333], [2.513, 1.522, 22.333], [7.891, 3.029, 18.075], [3.046, 1.525, 20.108], [1.403, 6.774, 22.038], [8.025, 8.656, 20.078], [10.427, 3.27, 23.433], [6.789, 5.07, 16.37], [7.769, 8.522, 22.334], [1.084, 8.52, 23.856], [5.081, 8.247, 19.298], [10.358, 7.181, 17.911], [6.424, 2.958, 14.19], [4.866, 8.158, 13.921], [10.328, 4.326, 14.169], [8.948, 0.9, 11.842], [9.935, 3.27, 16.082], [8.628, 8.755, 11.983], [4.484, 3.663, 15.203], [10.347, 0.534, 15.392], [3.107, 3.098, 16.143], [5.584, 3.04, 18.986], [2.917, 9.769, 18.018], [4.958, 9.804, 14.777], [4.447, 1.697, 16.998], [2.368, 6.915, 18.157], [0.016, 8.405, 20.085], [3.362, 4.91, 13.596], [1.035, 5.291, 17.423], [1.134, 8.493, 18.606], [6.841, 9.791, 15.387], [2.153, 9.554, 15.242], [2.696, 5.026, 20.271]]}, "structure_after_r2SCAN": {"cell_angstrom": [10.5, 10.5, 29.0], "elements": "Si O Si O O O O O O Si O O Si O O O Si O O O Si O O O Si O O O O O Si O Si Si Si Si Si Si O O O O O Si Si O O O Si O O Si O Si Si O O Si O Si O O O O Si O O O O O Si O O Hf O O O O O O O O Hf Hf O Hf O O Hf O O O O O O O O O Hf Hf Hf Hf Hf Hf Hf O Hf O O O O O Hf Hf Hf Hf O O O Hf O O O Hf O O O Hf O O O O O Hf Hf O O O O Hf O Hf O O O Sm Ti Sm O O O O O Ti O O O O O O Sm Sm Ti Ti O O", "tags": "0010100110000100011111110000010100001110001101101101011001100100011011102112212211121121212121122212121112211112112122112222112222121221121212211111111111111111111111", "positions_angstrom": [[4.132, 8.754, 5.842], [2.688, 8.373, 5.14], [3.297, 1.639, 9.799], [7.721, 10.191, 6.203], [6.719, 10.227, 11.264], [3.812, 10.216, 6.45], [1.936, 1.716, 5.96], [3.966, 3.121, 10.031], [4.49, 8.769, 12.184], [5.612, 3.394, 6.554], [0.353, 2.418, 8.05], [10.269, 0.332, 6.556], [8.254, 7.881, 8.377], [9.268, 2.961, 10.227], [8.756, 3.938, 7.812], [3.432, 5.638, 8.26], [9.342, 2.672, 8.644], [4.369, 0.565, 10.388], [1.302, 5.246, 12.561], [6.393, 2.209, 10.418], [3.61, 7.734, 11.358], [6.095, 4.824, 10.28], [8.443, 3.223, 12.898], [1.437, 6.206, 9.899], [0.407, 1.832, 6.512], [3.043, 1.366, 8.23], [9.001, 9.326, 8.36], [4.945, 4.82, 6.13], [0.233, 7.231, 5.462], [2.088, 7.584, 11.937], [9.237, 6.753, 5.9], [3.476, 7.884, 9.75], [8.638, 3.799, 6.186], [2.546, 6.866, 8.885], [3.883, 5.871, 6.705], [1.753, 7.31, 5.987], [1.031, 6.397, 11.481], [9.274, 2.411, 11.758], [5.456, 1.497, 12.752], [9.83, 2.774, 5.685], [2.514, 5.866, 5.81], [5.71, 3.415, 8.158], [2.799, 2.858, 12.899], [1.356, 0.297, 14.724], [7.04, 8.724, 5.984], [5.707, 4.555, 12.933], [1.512, 0.514, 13.129], [8.46, 1.379, 8.166], [5.544, 3.405, 9.732], [1.953, 1.517, 10.682], [4.424, 7.41, 6.73], [8.47, 7.297, 11.388], [5.634, 8.903, 5.18], [5.937, 5.541, 11.706], [1.752, 1.877, 12.26], [9.16, 6.843, 7.523], [8.917, 5.226, 5.472], [5.679, 0.976, 11.26], [8.022, 7.37, 9.852], [3.354, 1.25, 6.661], [6.888, 8.104, 7.506], [9.909, 6.591, 11.56], [7.098, 3.296, 5.889], [4.581, 2.198, 6.15], [8.854, 0.055, 7.316], [2.355, 1.433, 15.499], [0.283, 2.64, 12.34], [1.863, 7.658, 7.607], [7.202, 6.508, 12.054], [4.452, 6.306, 11.659], [8.008, 10.179, 12.235], [8.114, 7.74, 5.237], [9.077, 1.701, 23.742], [3.705, 10.421, 16.233], [7.78, 5.157, 20.068], [6.268, 1.699, 23.793], [9.078, 5.203, 23.74], [7.544, 6.954, 18.204], [1.338, 3.45, 21.981], [3.833, 8.7, 23.744], [4.813, 5.562, 18.871], [7.934, 8.876, 16.581], [3.826, 10.338, 19.67], [10.372, 10.448, 23.369], [4.035, 6.993, 14.477], [3.637, 3.573, 19.526], [3.828, 1.706, 23.738], [9.636, 5.978, 15.418], [7.706, 1.701, 22.27], [1.929, 4.39, 15.312], [3.869, 6.949, 21.784], [10.162, 5.102, 19.154], [9.084, 8.702, 23.743], [5.728, 10.024, 16.974], [2.648, 3.761, 17.787], [3.825, 5.204, 23.744], [6.267, 5.199, 23.794], [3.863, 3.457, 21.784], [6.605, 4.941, 18.325], [5.122, 6.95, 23.369], [6.746, 9.013, 18.461], [2.457, 5.201, 22.268], [9.088, 3.376, 19.644], [9.201, 6.93, 19.552], [3.57, 6.956, 19.569], [6.588, 3.45, 21.98], [10.375, 6.95, 23.365], [8.036, 0.273, 18.206], [8.1, 1.678, 20.282], [7.418, 1.349, 15.991], [2.552, 8.742, 20.168], [9.114, 3.449, 21.786], [8.001, 6.865, 16.032], [9.482, 1.438, 16.794], [7.705, 5.201, 22.269], [6.33, 1.596, 17.882], [9.117, 10.449, 21.785], [1.019, 5.201, 23.791], [7.63, 10.438, 13.786], [9.383, 10.576, 19.666], [1.018, 1.699, 23.797], [6.274, 8.702, 23.795], [6.592, 10.449, 21.977], [5.118, 3.451, 23.367], [5.711, 0.346, 19.338], [6.824, 7.878, 14.626], [6.593, 6.952, 21.983], [5.125, 10.449, 23.368], [1.341, 10.451, 21.981], [3.868, 10.447, 21.786], [0.121, 10.174, 17.962], [9.118, 6.952, 21.783], [10.172, 1.918, 18.822], [2.46, 8.702, 22.27], [2.454, 1.701, 22.27], [7.829, 3.196, 18.052], [2.973, 1.693, 20.045], [1.344, 6.952, 21.975], [7.971, 8.803, 20.071], [10.368, 3.449, 23.37], [6.868, 5.292, 16.376], [7.71, 8.701, 22.271], [1.025, 8.699, 23.792], [5.003, 8.388, 19.24], [10.205, 7.402, 17.83], [6.462, 2.772, 14.122], [5.086, 8.16, 13.853], [10.359, 4.225, 14.149], [9.028, 0.822, 11.743], [10.058, 3.174, 16.169], [8.669, 8.723, 12.088], [4.519, 3.661, 15.19], [10.357, 0.521, 15.259], [3.109, 3.097, 16.087], [5.493, 3.188, 18.888], [2.867, 9.914, 17.953], [5.024, 9.787, 14.728], [4.469, 1.717, 16.913], [2.25, 7.121, 18.08], [-0.026, 8.629, 19.978], [3.426, 4.908, 13.525], [0.883, 5.422, 17.229], [1.044, 8.684, 18.47], [6.908, 9.839, 15.384], [2.159, 9.509, 15.256], [2.612, 5.198, 20.195]]}, "notes_on_the_results": {"known_limit": "Where our DFT code holds a lanthanide's 4f shell in the core, it uses pslibrary's PAW files with an added f projector. That projector was set by agreement with VASP, so a repeat in VASP isn't wholly independent. "}, "run_times": ["melt and quench of 2 cells with the learned potential PET-MAD, 64 runs (166 atoms): 2,433 to 7,972 s each on 4 vCPUs (AMD EPYC, Intel Xeon).", "r²SCAN relaxation in our DFT code, 128 runs (166 atoms): 126 to 1,040 s each on 16 vCPUs (AMD EPYC, Intel Xeon).", "HSE06 single point in our DFT code, 4 runs (166 atoms): 474 to 921 s each on 16 vCPUs (AMD EPYC)."]}